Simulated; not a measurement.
{"material": "amorphous SiO₂/largely crystalline HfO₂ with an oxide layer of 75% Pr and 25% Sc", "family": "dipole layers between amorphous silica and largely crystalline hafnia", "design": {"dopant": "Pr", "codopant": "Sc", "share": 25}, "added_cations_1e14_per_cm2": {"Pr": 5.44, "Sc": 1.81}, "method": "Learned potentials made this structure. NEP89 quenched the two films, and PET-MAD relaxed them, and then, with every mass set to 25 u, melted the middle of the stack at 5000 K, held it at 3200 K for 4.5 ps, cooled it to 1400 K in 9 ps and then to 100 K, and relaxed it. r²SCAN in our DFT code at 500 eV (PAW, Γ point, dipole correction) then relaxed it for up to 12 steps, towards 0.12 eV/Å. Atoms tagged 0 stayed where the potentials put them, and those tagged 2 moved as one body. The undoped stacks' and crystalline oxides' values were calculated beforehand in our DFT code, with the same PAW files. A threshold shift is the vacuum step of a blank, which is the same stack with a layer of HfO₂, less this stack's. The learned potential is poor for open 4f shells, so it melted La in place of Pr, and only the DFT relaxation tells the two apart. There Pr is trivalent, with its 4f electrons held in the core, so their levels are left out of the gap.", "check_against_measurements": "This method missed its check: for six elements, differences between mean shifts were 0.32 V off, where 0.25 was allowed and predicting no change gives 0.44. That supports a large change's direction, and not its size. The other quantities are unchecked. No measured shift was compared for Pr. Measured with Sc alone, in other stacks: −0.05 V for a whole film of its oxide, with fixed charge taken out (Adachi et al., ECS Transactions 11(4), 157, 2007).", "limits": "There is no silicon channel, gate metal or fixed charge, and the layer was put at the interface by hand. The potentials have no explicit long-range electrostatics. PET-MAD's energies favour large dipoles more than r²SCAN's do, so it probably exaggerates differences between layers. The slab's free faces can set its gap. The melt's height is fixed by an assumed volume for each oxide, which the added thickness mostly repeats.", "note": "This is one small glass. Its step scatters from glass to glass by 0.6 to 1.2 V, depending on the layer, so only the mean of many is a prediction. A state's shares are as our DFT code divides it among the atoms, and another division would give other shares.", "caution": "Some of these results are doubtful; see the notes after them.", "zero_of_the_shifts": "The blank only adds HfO₂ to HfO₂, which should shift nothing, yet its vacuum step lies 0.26 ± 0.05 V from that of the stack with no layer, for an unknown cause. So the zero of these shifts is unsure by about that much, and those from the blank were mostly more negative than the measured ones.", "threshold_shift_of_all_cells_V": {"mean": -0.651, "standard_error": 0.072, "cells": 128, "mean_from_the_stack_with_no_layer": -0.387}, "r2SCAN": {"vacuum_step_hafnia_less_silica_eV": -1.57, "slab_gap_eV": 3.957, "highest_filled_state_shares": {"O": 0.96, "Si": 0.03, "Hf": 0.0, "Sc": 0.0, "Pr": 0.01}, "lowest_empty_state_shares": {"O": 0.39, "Si": 0.0, "Hf": 0.6, "Sc": 0.01, "Pr": 0.0}, "threshold_shift_V": -0.291, "largest_force_left_eV_per_angstrom": 0.369, "dopants": {"Pr": {"effective_coordination_number": 5.44, "oxygen_bond_angstrom": 2.454, "share_of_its_oxygens_on_Si": 0.75, "share_of_its_oxygens_on_Hf": 0.42}, "Sc": {"effective_coordination_number": 5.52, "oxygen_bond_angstrom": 2.127, "share_of_its_oxygens_on_Si": 0.25, "share_of_its_oxygens_on_Hf": 0.92}}, "Si_O_Si_bridges": 38, "oxygens_on_one_Si": 21, "O_O_bonds": 0}, "structure_from_the_learned_potentials": {"cell_angstrom": [10.5, 10.5, 29.0], "elements": "O O O O Si O Si O O O O O Si O O Si Si Si O Si Si O O O Si O Si O O Si O O O Si O O O O O Si Si O O Si O O O O O Si Si O O O O O O Si Si O Si O O O Si Si O O Si O O Si O Hf Hf O O O O O O O O O O O O Hf O O Hf Hf O O O Hf Hf O O Hf O Hf Hf O Hf Hf Hf Hf O O Hf O Hf O O O O O O O O O O Hf O O O O Hf Hf Hf Hf O O O O Hf O Hf O O Hf O O O Sc O O Pr O Pr O O O Pr O Pr O O Pr O O Sc Pr", "tags": "01001111001000010100011011110001001000001110110010001011111100011010110121211222221112211222122211121112112111222212111121112122211212222221211111111111111111111111", "positions_angstrom": [[7.958, 3.794, 7.526], [0.242, 7.806, 10.223], [5.118, 6.359, 5.226], [9.864, 5.05, 5.975], [2.906, 9.668, 9.486], [0.842, 2.917, 9.721], [4.631, 2.971, 10.132], [6.591, 10.489, 12.205], [9.252, 0.925, 7.677], [0.346, 1.408, 5.544], [8.298, 5.11, 12.559], [6.62, 9.999, 7.54], [1.799, 3.466, 8.488], [5.679, 4.941, 7.315], [5.818, 0.955, 5.367], [2.424, 6.712, 14.012], [1.825, 1.175, 6.222], [5.992, 8.592, 15.39], [1.164, 7.209, 6.433], [4.845, 2.131, 5.918], [5.746, 4.946, 5.682], [6.043, 3.666, 9.57], [5.187, 1.4, 10.38], [1.703, 10.051, 6.227], [0.944, 1.409, 10.41], [6.182, 9.167, 10.05], [7.964, 6.582, 11.851], [7.387, 4.631, 14.927], [5.318, 7.782, 7.555], [0.31, 5.913, 7.007], [3.46, 8.271, 5.881], [4.297, 3.594, 11.568], [8.858, 8.914, 8.706], [5.643, 9.071, 8.489], [3.048, 8.9, 10.916], [2.117, 8.838, 8.306], [7.311, 4.863, 5.217], [4.976, 3.59, 5.166], [1.847, 2.175, 7.51], [2.095, 8.552, 6.708], [9.472, 7.502, 9.324], [2.296, 8.359, 14.143], [7.717, 0.718, 9.801], [9.296, 1.217, 6.048], [0.365, 4.123, 16.255], [3.352, 3.429, 9.137], [4.357, 10.012, 8.807], [9.771, 6.56, 8.032], [8.383, 6.725, 10.284], [6.4, 3.652, 7.999], [5.002, 7.804, 5.956], [8.697, 2.614, 5.472], [3.969, 6.391, 13.612], [8.28, 0.032, 5.498], [10.199, 0.382, 10.07], [5.665, 9.545, 18.494], [9.738, 5.786, 14.797], [8.983, 0.046, 9.017], [6.4, 0.303, 10.644], [6.691, 7.265, 14.632], [6.719, 10.214, 5.903], [3.318, 1.574, 5.644], [5.481, 2.404, 7.428], [1.064, 1.58, 12.012], [0.449, 5.864, 16.114], [8.514, 4.124, 6.029], [2.218, 0.607, 9.79], [6.064, 8.851, 5.278], [8.77, 4.615, 14.084], [6.344, 6.668, 11.924], [1.253, 4.799, 7.739], [0.289, 2.525, 16.487], [6.311, 2.464, 22.011], [6.911, 2.507, 19.878], [7.776, 2.462, 23.403], [5.102, 4.37, 16.416], [8.025, 4.167, 19.608], [1.058, 5.964, 22.014], [1.058, 9.469, 22.01], [1.061, 2.467, 22.02], [9.034, 9.477, 21.813], [3.822, 7.718, 23.77], [3.174, 9.309, 18.03], [8.117, 0.962, 19.601], [8.276, 6.965, 16.812], [6.628, 4.21, 23.833], [3.785, 9.478, 21.814], [8.849, 7.946, 14.875], [5.794, 2.378, 18.141], [3.82, 4.216, 23.78], [5.198, 7.712, 22.304], [7.781, 5.961, 23.402], [3.328, 5.829, 18.477], [1.383, 7.717, 23.823], [9.036, 2.465, 21.821], [5.192, 0.714, 22.303], [4.633, 4.298, 18.377], [2.853, 7.736, 19.935], [0.325, 0.708, 20.157], [10.442, 0.717, 22.305], [2.847, 0.622, 19.819], [4.538, 7.742, 18.582], [1.783, 9.408, 19.694], [6.634, 7.712, 23.829], [1.625, 6.079, 19.6], [4.445, 0.668, 18.551], [7.781, 9.466, 23.4], [1.717, 2.372, 19.829], [5.571, 0.881, 20.268], [3.709, 3.143, 14.288], [2.53, 5.964, 23.4], [6.308, 9.464, 22.014], [2.529, 2.466, 23.408], [9.068, 4.216, 23.777], [1.015, 4.242, 20.2], [1.377, 0.714, 23.832], [9.359, 1.663, 16.58], [5.512, 4.202, 20.23], [8.535, 9.504, 18.118], [6.019, 5.95, 18.338], [9.068, 0.714, 23.778], [0.074, 7.614, 16.096], [3.258, 2.899, 18.705], [7.154, 5.889, 20.02], [6.625, 0.714, 23.829], [0.328, 7.714, 19.999], [3.819, 0.717, 23.776], [1.38, 4.218, 23.834], [10.446, 7.717, 22.301], [9.649, 0.636, 18.387], [9.634, 7.811, 18.1], [10.444, 4.214, 22.309], [0.568, 9.579, 18.03], [9.035, 5.967, 21.817], [9.073, 7.718, 23.77], [3.788, 5.962, 21.817], [2.53, 9.469, 23.398], [3.786, 2.469, 21.822], [5.193, 4.211, 22.308], [1.408, 6.308, 12.829], [6.309, 5.96, 22.018], [4.878, 2.467, 15.687], [4.865, 9.361, 14.562], [1.938, 5.922, 15.384], [7.41, 9.444, 15.464], [6.602, 5.974, 16.304], [6.408, 1.969, 14.684], [8.211, 7.478, 19.564], [1.544, 3.274, 13.491], [1.23, 1.749, 15.412], [4.925, 8.504, 12.397], [8.81, 7.635, 12.78], [9.87, 9.559, 14.275], [0.712, 2.154, 18.063], [2.174, 9.88, 15.899], [3.935, 0.934, 16.574], [8.296, 0.919, 14.208], [0.525, 6.08, 17.863], [5.685, 7.65, 20.242], [0.702, 8.534, 12.208], [9.52, 3.197, 13.913], [5.296, 7.738, 16.62], [7.186, 9.407, 19.761], [5.469, 4.696, 13.118]]}, "structure_after_r2SCAN": {"cell_angstrom": [10.5, 10.5, 29.0], "elements": "O O O O Si O Si O O O O O Si O O Si Si Si O Si Si O O O Si O Si O O Si O O O Si O O O O O Si Si O O Si O O O O O Si Si O O O O O O Si Si O Si O O O Si Si O O Si O O Si O Hf Hf O O O O O O O O O O O O Hf O O Hf Hf O O O Hf Hf O O Hf O Hf Hf O Hf Hf Hf Hf O O Hf O Hf O O O O O O O O O O Hf O O O O Hf Hf Hf Hf O O O O Hf O Hf O O Hf O O O Sc O O Pr O Pr O O O Pr O Pr O O Pr O O Sc Pr", "tags": "01001111001000010100011011110001001000001110110010001011111100011010110121211222221112211222122211121112112111222212111121112122211212222221211111111111111111111111", "positions_angstrom": [[7.958, 3.794, 7.526], [0.208, 7.716, 10.223], [5.118, 6.359, 5.226], [9.864, 5.05, 5.975], [2.898, 9.697, 9.448], [0.848, 2.922, 9.732], [4.587, 2.952, 10.079], [6.679, 10.599, 12.171], [9.252, 0.925, 7.677], [0.346, 1.408, 5.544], [8.342, 5.206, 12.276], [6.62, 9.999, 7.54], [1.799, 3.466, 8.488], [5.679, 4.941, 7.315], [5.818, 0.955, 5.367], [2.477, 6.758, 13.788], [1.825, 1.175, 6.222], [5.87, 9.089, 15.118], [1.164, 7.209, 6.433], [4.845, 2.131, 5.918], [5.746, 4.946, 5.682], [6.011, 3.679, 9.574], [5.187, 1.403, 10.336], [1.703, 10.051, 6.227], [0.954, 1.394, 10.369], [6.181, 9.194, 10.058], [7.891, 6.661, 11.649], [7.374, 5.093, 14.629], [5.318, 7.782, 7.555], [0.31, 5.913, 7.007], [3.46, 8.271, 5.881], [4.1, 3.528, 11.491], [8.858, 8.914, 8.706], [5.643, 9.071, 8.489], [2.971, 8.963, 10.885], [2.117, 8.838, 8.306], [7.311, 4.863, 5.217], [4.976, 3.59, 5.166], [1.847, 2.175, 7.51], [2.095, 8.552, 6.708], [9.455, 7.498, 9.292], [2.277, 8.41, 13.669], [7.731, 0.743, 9.757], [9.296, 1.217, 6.048], [0.42, 4.419, 15.895], [3.358, 3.446, 9.057], [4.357, 10.012, 8.807], [9.771, 6.56, 8.032], [8.247, 6.759, 10.085], [6.4, 3.652, 7.999], [5.002, 7.804, 5.956], [8.697, 2.614, 5.472], [4.069, 6.52, 13.511], [8.28, 0.032, 5.498], [10.221, 0.323, 10.058], [5.597, 9.907, 18.153], [9.731, 6.072, 14.508], [8.983, 0.032, 8.997], [6.418, 0.338, 10.614], [6.546, 7.82, 14.264], [6.719, 10.214, 5.903], [3.318, 1.574, 5.644], [5.481, 2.404, 7.428], [1.085, 1.475, 11.962], [0.411, 6.174, 15.793], [8.514, 4.124, 6.029], [2.223, 0.65, 9.685], [6.064, 8.851, 5.278], [8.778, 4.87, 13.841], [6.278, 6.685, 11.768], [1.253, 4.799, 7.739], [0.293, 2.819, 16.068], [6.304, 2.836, 21.602], [6.868, 2.882, 19.435], [7.768, 2.834, 22.994], [5.083, 4.766, 16.066], [7.964, 4.543, 19.165], [1.051, 6.337, 21.605], [1.051, 9.841, 21.601], [1.054, 2.84, 21.611], [9.026, 9.85, 21.404], [3.815, 8.09, 23.36], [3.112, 9.689, 17.646], [8.072, 1.344, 19.178], [8.131, 7.387, 16.432], [6.621, 4.582, 23.424], [3.778, 9.851, 21.405], [8.709, 8.274, 14.533], [5.758, 2.74, 17.691], [3.813, 4.588, 23.371], [5.191, 8.085, 21.895], [7.773, 6.333, 22.993], [3.23, 6.18, 18.131], [1.376, 8.089, 23.413], [9.029, 2.837, 21.412], [5.185, 1.087, 21.894], [4.547, 4.69, 17.988], [2.777, 8.114, 19.556], [0.268, 1.066, 19.756], [10.435, 1.09, 21.896], [2.782, 0.979, 19.466], [4.456, 8.107, 18.235], [1.696, 9.78, 19.282], [6.626, 8.084, 23.42], [1.537, 6.446, 19.226], [4.369, 1.033, 18.193], [7.773, 9.838, 22.99], [1.662, 2.727, 19.408], [5.524, 1.292, 19.864], [3.662, 3.494, 14.18], [2.523, 6.337, 22.99], [6.3, 9.836, 21.605], [2.522, 2.838, 22.999], [9.061, 4.588, 23.367], [0.964, 4.597, 19.81], [1.369, 1.087, 23.423], [9.332, 1.997, 16.182], [5.462, 4.568, 19.82], [8.474, 9.865, 17.738], [5.912, 6.352, 17.951], [9.06, 1.086, 23.369], [-0.031, 7.946, 15.741], [3.24, 3.214, 18.31], [7.09, 6.257, 19.593], [6.618, 1.087, 23.419], [0.259, 8.089, 19.616], [3.811, 1.09, 23.367], [1.372, 4.591, 23.425], [10.438, 8.089, 21.892], [9.616, 0.982, 17.97], [9.582, 8.176, 17.689], [10.437, 4.586, 21.899], [0.498, 9.92, 17.631], [9.028, 6.339, 21.408], [9.065, 8.091, 23.361], [3.78, 6.334, 21.408], [2.522, 9.841, 22.989], [3.778, 2.842, 21.413], [5.185, 4.583, 21.899], [1.572, 5.946, 12.729], [6.302, 6.332, 21.608], [4.962, 2.814, 15.441], [4.618, 9.75, 14.34], [1.973, 6.348, 15.297], [7.257, 9.954, 15.208], [6.456, 6.408, 15.912], [6.328, 2.593, 14.106], [8.151, 7.839, 19.168], [1.632, 3.501, 13.108], [1.251, 1.963, 15.075], [4.862, 8.495, 12.282], [8.735, 7.768, 12.52], [9.722, 9.84, 13.844], [0.685, 2.478, 17.664], [2.384, 10.19, 15.424], [3.992, 1.233, 16.198], [8.251, 1.255, 13.896], [0.386, 6.393, 17.53], [5.642, 8.012, 19.859], [0.61, 8.853, 12.044], [9.491, 3.424, 13.743], [5.183, 8.154, 16.287], [7.165, 9.762, 19.348], [5.474, 4.699, 12.893]]}, "notes_on_the_results": {"known_limit": "Where our DFT code holds a lanthanide's 4f shell in the core, it uses pslibrary's PAW files with an added f projector. That projector was set by agreement with VASP, so a repeat in VASP isn't wholly independent. "}, "run_times": ["melt and quench of 2 cells with the learned potential PET-MAD, 64 runs (164 atoms): 2,229 to 6,141 s each on 4 vCPUs (AMD EPYC, Intel Xeon).", "r²SCAN relaxation in our DFT code, 128 runs (164 atoms): 141 to 1,591 s each on 16 vCPUs (AMD EPYC, Intel Xeon).", "HSE06 single point in our DFT code, 4 runs (164 atoms): 401 to 1,098 s each on 16 vCPUs (AMD EPYC, Intel Xeon)."]}